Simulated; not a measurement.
{"formula": "HgTl2Pb2", "space_group": "I4/mmm", "property": "Bader charges", "method": {"name": "r²SCAN, with Bader's analysis of the density", "program": "our DFT code", "known_error": "In our tests on over 100 crystals, our DFT code's and VASP's mean charges of an element differed by 0.01 e in the median, and by about 0.3 e at most, in perchlorates, where our DFT code's match a calculation with all the electrons."}, "notes": ["A Bader charge is not an oxidation state: in a salt it's usually smaller, and in an alloy it also counts how the atoms share the space.", "Our own script averages the atoms' charges, and gives any maximum of the density on a bond between two like atoms of a non-metal or metalloid to those atoms.", "Electrons between the atoms, as in an electride, count as an atom's unless the density has a maximum there.", "The values leave out spin–orbit coupling."], "structure": {"cell": {"a": 3.586, "c": 23.221}, "sites": [["Hg", "2a", 0, 0, 0], ["Tl", "4e", 0, 0, 0.4059], ["Pb", "4e", 0, 0, 0.2013]], "relaxed_in": "r²SCAN", "starting_structure": "a calculated one from the Alexandria database"}, "values": {"mean_charges_e": {"Hg": -0.22, "Tl": 0.13, "Pb": -0.02}, "mean_basin_volumes_Å3": {"Hg": 28.7, "Tl": 29.1, "Pb": 31.2}}, "ground_state": {"method": "r²SCAN", "program": "our DFT code", "energy_above_hull_meV_per_atom": 8, "magnetic_order": "none"}, "run_times": {"this_property": ["Our DFT code, r²SCAN single point with Bader charges (5 atoms, 675 k-points): 8 s on 4 vCPUs (AMD EPYC)."]}}